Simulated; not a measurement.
{"formula": "Cs2LuF5", "space_group": "C2/m", "property": "spin–orbit splittings at the band edges", "method": {"name": "r²SCAN with spin–orbit coupling", "program": "dft", "known_error": "In our tests on 11 semiconductors with no atom heavier than tellurium, r²SCAN's split-off energies were typically 5% under the measured ones (in Carrier and Wei, arXiv:cond-mat/0403409), while its gaps are usually too narrow, and its spin splittings have had only one test against measurement (Sakano et al., arXiv:1205.3005)."}, "notes": ["The bands, and so the gap, were made self-consistent with spin–orbit coupling, with no atom moved.", "The crystal has an inversion, which with time reversal keeps every level twofold, so no band's spins are split.", "r²SCAN puts lutetium's filled 4f level too high, so it may form the valence top here or mix into it, where a real crystal's doesn't.", "The remaining notes are on the crystal's structure and ground state.", "r²SCAN puts Lu's filled 4f levels above fluorine's 2p band, so a fluoride's gap can be too narrow in r²SCAN. In our tests two Lu fluorides' gaps lay 1.2 to 1.3 eV under those with Y in place of Lu, against 0.2 to 0.3 in HSE06.", "The gap of a halide in r²SCAN is typically 25 to 35% too narrow, by our tests."], "structure": {"cell": {"a": 14.814, "b": 6.353, "c": 8.135, "beta": 119.7}, "sites": [["Cs", "4i", 0.0209, 0, 0.7549], ["Cs", "4i", 0.332, 0, 0.7231], ["Lu", "4i", 0.3149, 0, 0.2168], ["F", "4e", 0.25, 0.25, 0], ["F", "4i", 0.1655, 0, 0.1949], ["F", "4i", 0.4398, 0, 0.161], ["F", "8j", 0.1332, 0.2605, 0.5802]], "relaxed_in": "r²SCAN", "starting_structure": "a guess, made by putting other elements into another crystal's structure, and relaxing or resizing it with learned potentials"}, "values": {"r²SCAN_gap_without_the_coupling_eV": 6.61, "r²SCAN_gap_with_the_coupling_eV": 6.02, "valence_top_at": "Γ", "conduction_bottom_at": "Γ", "valence_spin_splitting_meV": 0, "valence_spin_splitting_coefficient_α_eV_Å": 0, "conduction_spin_splitting_meV": 0, "conduction_spin_splitting_coefficient_α_eV_Å": 0}, "ground_state": {"method": "r²SCAN", "program": "dft", "energy_above_hull_meV_per_atom": 0, "magnetic_order": "none"}, "notes_on_the_results": {"notes": ["Without the coupling, neither edge is a threefold level that lies clear of the other bands, so no split-off energy is given."]}, "run_times": {"this_property": ["r²SCAN+SOC single point with band energies (16 atoms, 36 k-points, with a search for the band edges over many further k-points): 9 s on 16 vCPUs (AMD EPYC)."]}}